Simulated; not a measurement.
{"defect": "a dangling bond on Si, backed by two O and one Si", "passivant": "Br", "place": "1.4 Å into the amorphous SiO₂ from interface 1, Si(110) under SiO₂", "stack": "SiO₂ on Si(110)", "series": ["one dangling bond's passivants (at H123, a dangling bond on Si, backed by two O and one Si) in a stack of SiO₂ on Si(110), by the passivant", "Br on the dangling bonds in a stack of SiO₂ on Si(110)", "Br, at the dangling bond that H123 leaves in a stack of SiO₂ on Si(110), and in stacks of the same bonding, by the channel's share of Ge"], "model": "The clean cell has 231 atoms and is 10.9 × 11.5 Å in the plane. It repeats 19 Å of Si and 12 Å of amorphous SiO₂, with no vacuum. In the plane the Si has r²SCAN's lattice constant (a = 5.444 Å). The film is one small, fully bonded network of about 2.3 g/cm³, which stands in for the glass. The channel's atoms with one, two and three bonds to O number 10, 1 and 0 at interface 1, and 10, 0 and 0 at interface 2. The cell is one of 48 networks that were annealed by switching bonds under a model of springs, with six H atoms on chosen sorts of site. The learned potential PET-MAD relaxed the lowest, and r²SCAN chose among eight for a low energy, a clean gap, a small field in the channel and a usual density. The cell was aged until 47 anneals and pushes with PET-MAD proposed nothing that r²SCAN put 0.01 eV lower. r²SCAN then relaxed its atoms and its period. A real interface has many local structures, and this is only one.", "method": "Plane-wave PAW DFT in our DFT code, with waves that fade out about a cutoff of 510 eV and end at 561, the one k-point (¼, ¼, ¼) and 0.01 eV of Gaussian smearing. The meta-GGA r²SCAN and the screened hybrid HSE06 each relaxed all the atoms, at a fixed lattice. The learned potential PET-MAD, which knows no charge, relaxed 12 starts of the bare defect and 40 with the passivant, and proposed their forms. Rough neutral single points, and then the relaxed states' orbitals, suggested which charges could be stable with the Fermi level between about -1.6 and 2.7 eV on HSE06's scale below. No charge past ±4 was tried, nor past ±2 in a cell that differs from the clean one only by an O atom or an added H. r²SCAN relaxed the likeliest forms, and any that were built by rule, with the charge +1, 0 or −1 when bare and 0 with the passivant. In each charge that the passivated one held, it also relaxed any new form among the lowest two that another learned potential found from those forms and 32 or more distortions. For the passivated defect that search had two rounds, whose starts and forms are counted together, repeats included. The second had more and other distortions, and handed up to twice as many forms to r²SCAN. HSE06 relaxed the lowest of them, and further starts. Each charge's lowest state was then solved again with a free spin and a search for lower electronic states. A charge counts only if it stays at the defect, and its periodic images are removed by this study's own solution of Komsa and Pasquarello's model for layered dielectrics. The single points are only of the charges that HSE06 holds. So small a cell can't show a shallow level. A layer's band edges are calculated apart, in the same functional on a k-mesh, and lined up by the potential at its inner atoms. They are the bulk material's, and lack a thin layer's confinement, though a monolayer's are those of the lone sheet. A crystal's have r²SCAN's shift from spin–orbit coupling, which nothing else has, and a glass's lie in the tails of its bands. No energy has vibrations or temperature.", "known_errors": "Against 10 measured activation energies of H₂'s reaction with dangling bonds and of the H's loss, with zero-point terms, HSE06 was 0.35 eV off on average (16% of their size). That missed our marks, but beat predicting no change between like cases. The others' mean misses were: HISS 0.36 eV (17%), r²SCAN 0.39 eV (18%). At the Si and Ge of a channel, its barriers counted from H₂ in the gas were on average 0.33 eV too low (21%), and its energies to free an H atom 0.48 eV too high (18%). Some of the measured barriers count from H₂ dissolved in the oxide, which could move that first error by 0.1 eV (6%) either way. Those are all in Si, SiGe, SiC or SiO₂, and no other material's, passivant's or step's energy was checked. r²SCAN's anharmonic X–H stretches were on average 2.6% from 12 measured ones, some of them on free surfaces. That failed our check, as it did no better between like cases than predicting no change. Against 10 measured levels of dangling bonds at Si and SiC under SiO₂, HSE06 was 0.58 eV off on average (28% of the gap). That failed our check, as it did no better between like cases than predicting no change. On Si its +1/0 levels were on average 0.31 eV too low (28%), and its 0/−1 levels 0.13 eV too high (12%). On SiC those of a C adatom over a second-layer C, which may not be the measured centre, were 2.01 eV too high (62%). Against 46 measured levels of main-group defects in bulk crystals, placed in the middle of such stacks' channels, HSE06 gave a value for 43, and was 0.13 eV off on average (7% of the gap). That missed our marks, but beat predicting no change between like cases. Against 24 measured levels of transition metals placed likewise, HSE06 was 0.18 eV off on average (13% of the gap). That passed our check. Against 9 measured levels in insulators, which are less surely assigned, HSE06 gave a value for 7, and was 0.54 eV off on average (8% of the insulator's calculated gap), mostly too low. That missed our marks, but beat predicting no change between like cases. Against 36 measured valence offsets at insulators, HSE06 was 0.73 eV off on average (36% of their size), mostly too low. That missed our marks, but beat predicting no change between like cases. HSE06's isotropic hyperfine couplings were a median of 22% from 9 measured ones. That missed our marks, but beat predicting no change between like cases. This stack's HSE06 barrier for holes from Si into amorphous SiO₂, as a mean over its interfaces, is 0.91 eV (20%) under the median of 4 laboratories' measurements. This stack's HSE06 barrier for electrons from the valence edge of Si into amorphous SiO₂, as a mean over its interfaces, is 0.33 eV (8%) under the median of 2 laboratories' measurements. A 4×4 k-mesh moved r²SCAN's formation energies of seven defects by up to 0.03 eV (about 1%) in a stack on Si that is 12 Å wide, and a Si vacancy's by 0.18 eV (about 5%) in one of 11 Å. The search for forms had one round unless the method says two, and it can miss a lower one, above all in a glass. After one round, a harder search put some charge over 0.1 eV lower in r²SCAN in 18 of 70 random defects, by 0.55 eV on average (19% of those formation energies) and up to 1.3. After two, a third round did so in 8 of 50 others, by 0.47 eV on average (23% of those formation energies) and up to 1.0. A state with fewer than two unpaired electrons had our DFT code's light search for lower electronic states, and its standard one lowered none of 180 such states. In 139 defects, VASP's r²SCAN levels on the same structures differed by 0.02 eV on average (0.8% of the first layer's HSE06 gap). In 73 cases drawn at random, a wider search from another seed found a passivated form over 0.1 eV lower in r²SCAN for 21, by up to 3.44 eV (74% of its binding energy). In 69 cases, VASP's r²SCAN binding energy on the same structures differed by 0.03 eV on average (0.5%).", "notes": ["The stack was built round an H atom at this site, so a larger passivant may have less room than one that was there as the insulator grew.", "In each charge the search preferred forms in which the passivant stays as a cap on that atom. One with other bonds can be lower.", "Bare: The defect may have further levels in its own layer's wider gap, since a charge whose orbital lies in the bands of Si can't be kept on it here.", "Bare: At a level outside the gap of Si, one of the two charges would in time give its carrier to those bands. It stays at the defect here, since this thin cell's gap is wider or its own atoms hold it.", "With the passivant: No other charge was run, as no form had an orbital at the defect that could take one in that range. This cell can't show a shallow level.", "With the passivant: The defect may have further levels in its own layer's wider gap, since a charge whose orbital lies in the bands of Si can't be kept on it here."], "conventions": "Edges, levels and orbitals count from each functional's own valence edge of Si, where that layer comes nearest to the bare defect. A built-in field makes that edge vary with depth, which moves any energy that changes the charge. A binding energy is what it takes to remove the passivant, and a reaction energy is negative where passivation gives energy off. An energy at an edge or at mid-gap has the Fermi level there in Si, and each defect in its lowest held charge. Atoms keep their numbers in the clean stack, added ones follow those, and z runs across the layers. Each near atom is at its periodic image nearest the defect, so a bond may cross the cell's edge. An IAO charge is an atom's charge in our DFT code's intrinsic atomic orbitals.", "band_edges_eV": {"HSE06": {"Si": {"valence": 0.0, "conduction": 1.13}, "amorphous SiO₂": {"valence": -3.53, "conduction": 3.94}}, "HISS": {"Si": {"valence": 0.0, "conduction": 1.41}, "amorphous SiO₂": {"valence": -4.02, "conduction": 4.53}}, "TASK": {"Si": {"valence": 0.0, "conduction": 1.0}, "amorphous SiO₂": {"valence": -3.3, "conduction": 5.2}}, "r²SCAN": {"Si": {"valence": 0.0, "conduction": 0.76}, "amorphous SiO₂": {"valence": -2.95, "conduction": 3.41}}, "G₀W₀ from HSE06, in the bulk crystal, on HSE06's scale, with no like correction to the defect's levels": {"known_error": "G₀W₀'s edges aren't shown to be better than the hybrids'. It has no vertex terms or vibrations, its gap of Si is 1.41 eV, or 26% over the 1.12 measured at room temperature, and a start from r²SCAN made seven crystals' gaps 6 to 15% narrower.", "Si": {"valence": -0.55, "conduction": 0.86}}}, "binding_energy_eV": {"against a free Br atom": {"with both in charge 0": {"HSE06": 3.15, "HISS": 3.23, "r²SCAN": 3.34}, "at the valence edge": {"HSE06": 2.53, "HISS": 2.46, "r²SCAN": 3.05}, "at mid-gap": {"HSE06": 3.09, "HISS": 3.16, "r²SCAN": 3.34}, "at the conduction edge": {"HSE06": 3.15, "HISS": 3.23, "r²SCAN": 3.34}}}, "reaction_energy_at_mid-gap_eV": {"exchanging atoms with Br₂ molecules": {"HSE06": -1.96, "HISS": -2.1, "r²SCAN": -2.19}, "from HBr, giving off 1/2 H₂": {"HSE06": -1.41, "HISS": -1.53, "r²SCAN": -1.66}}, "effect on the gap of Si": {"bare, it has a deep level in the gap; with the passivant, it is neutral across the gap": ["HSE06", "HISS", "r²SCAN"]}, "lowest_held_charges_as_the_Fermi_level_rises_through_that_gap": {"bare": {"HSE06": ["+1", "0"], "HISS": ["+1", "0"], "TASK": ["+1", "0"], "r²SCAN": ["+1", "0"]}, "passivated": {"HSE06": ["0"], "HISS": ["0"], "r²SCAN": ["0"]}}, "charge_transition_levels_eV": {"bare": {"+1/0": {"HSE06": 0.62, "HISS": 0.77, "TASK": 0.24, "r²SCAN": 0.29}, "0/−1": {"HSE06": 1.54, "HISS": 1.91, "TASK": 1.44, "r²SCAN": 1.25}}, "passivated": "No deep level was found."}, "agreement_of_the_functionals": {"spread_of_the_binding_energy_at_mid-gap": "0.25 eV, or 8% of HSE06's binding energy", "all_give_the_reaction_with_the_elements_one_sign": true, "all_give_one_effect_on_the_gap": true}, "bare_at_mid-gap_in_HSE06": [{"charge": "+1", "net_spin_moment_mu_B": 0, "atoms": [{"atom": "Si122", "bonds_angstrom": {"O228": 1.576, "O189": 1.584, "Si113": 2.294}, "bond_angles_degrees": [116.7, 119.7, 123.3], "iao_charge": 1.4, "iao_charge_in_the_clean_stack": 1.2}], "largest_move_of_a_host_atom_angstrom": {"within 5 Å": 0.57, "beyond": 0.2}, "localised_orbitals": [{"eV": 1.14, "spin": "both", "filling": 0.0, "share_on_the_near_atoms": 0.68, "largest_shares": {"Si122": 0.33, "Si113": 0.08, "Si105": 0.06}}], "included_correction_for_periodic_images_eV": 0.07}], "passivated_in_HSE06": [{"charge": "0", "net_spin_moment_mu_B": 0, "atoms": [{"atom": "Br232", "bonds_angstrom": {"Si122": 2.197}, "iao_charge": -0.21}, {"atom": "Si122", "bonds_angstrom": {"O228": 1.608, "O189": 1.614, "Br232": 2.197, "Si113": 2.325}, "bond_angles_degrees": [100.0, 107.6, 109.5, 111.2, 113.3, 114.1], "iao_charge": 1.24, "iao_charge_in_the_clean_stack": 1.2}], "new_bonds_angstrom": {"Si122–Br232": 2.2}, "largest_move_of_a_host_atom_angstrom": {"within 5 Å": 0.9, "beyond": 0.24}, "localised_orbitals": [{"eV": -3.2, "spin": "both", "filling": 1.0, "share_on_the_near_atoms": 0.38, "largest_shares": {"Br232": 0.24}}, {"eV": -2.95, "spin": "both", "filling": 1.0, "share_on_the_near_atoms": 0.35, "largest_shares": {"Br232": 0.26}}], "included_correction_for_periodic_images_eV": 0.0, "near_atoms_angstrom": {"Br232": [-0.74, 0.4, 0.7], "Si122": [0.74, -0.4, -0.7], "O228": [1.9, 0.71, -0.56], "O189": [1.19, -1.86, -0.16], "Si113": [-0.14, -0.42, -2.85], "Si154": [2.1, 2.32, -0.61], "O193": [-2.39, 1.75, -1.62], "H129": [0.38, 1.08, 3.19], "O202": [-1.72, -2.29, 2.02], "Si118": [-1.4, 1.59, -2.92], "O197": [1.01, 3.12, -1.5], "O163": [-2.53, 0.4, 2.79], "Si157": [2.03, -3.14, -0.68], "Si130": [-2.81, -1.19, 2.51], "O175": [-3.9, -1.18, 1.29], "Si155": [-3.43, 2.47, -0.63], "O207": [-4.19, 1.31, 0.2], "O177": [-2.74, 3.45, 0.46], "O226": [3.27, -2.57, -1.53]}}], "run_times": ["r²SCAN relaxation in our DFT code, 9 runs (230 to 231 atoms): 48 to 142 s each on 16 vCPUs (AMD EPYC).", "search of the defect's forms with the learned potential PET-MAD, 3 runs (230 to 231 atoms): 171 to 468 s each on 16 vCPUs (AMD EPYC).", "r²SCAN single point with a search for lower states in our DFT code, 4 runs (230 to 231 atoms): 84 to 151 s each on 16 vCPUs (AMD EPYC).", "r²SCAN rough single points on the proposed forms in our DFT code, 2 runs (230 to 231 atoms): 53 to 114 s each on 16 vCPUs (AMD EPYC, Intel Xeon).", "HSE06 relaxation in our DFT code, 4 runs (230 to 231 atoms): 184 to 386 s each on 16 vCPUs (AMD EPYC).", "HSE06 single point with a search for lower states in our DFT code, 2 runs (231 atoms): 30 to 36 s each on one H100.", "HSE06 relaxation in our DFT code (230 atoms): 28 s on one H200.", "HSE06 single point with a search for lower states in our DFT code, 3 runs (230 atoms): 28 to 47 s each on one H200.", "HISS single point with a search for lower states in our DFT code, 3 runs (230 atoms): 53 to 62 s each on one H200.", "HISS single point with a search for lower states in our DFT code, 2 runs (231 atoms): 44 to 59 s each on one H100.", "TASK single point with a search for lower states in our DFT code, 4 runs (230 to 231 atoms): 85 to 161 s each on 16 vCPUs (AMD EPYC).", "r²SCAN relaxation in our DFT code, 3 runs (231 atoms): 9 to 12 s each on one H100.", "relaxations with a learned potential, and not DFT, 2 runs (231 atoms): 4 to 5 s each on one shared H100.", "r²SCAN single point with a search for lower states in our DFT code (231 atoms): 11 s on one H100.", "HSE06 relaxation in our DFT code (231 atoms): 14 s on one H100."]}